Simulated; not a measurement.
{"formula": "Li2MgPt2Si2", "space_group": "R-3m", "property": "optical response and colour of a metal", "method": {"name": "r²SCAN", "program": "dft", "known_error": "In our tests on 21 metals, its reflectance near 633 nm missed the measured one by 4 percentage points in the median, but by 19 to 28 in copper, TiN and AuAl₂, and in an earlier test by 38 in VN."}, "notes": ["The spectrum is that of independent particles, without local fields or spin–orbit coupling. The free electrons' damping isn't calculated, but taken as 0.1 eV. The transitions between bands are smeared by 0.1 eV, and their lifetimes, which would smooth peaks and dips, are left out.", "A reflectance is a flat surface's at normal incidence, and the colour is that of its mirror reflection in daylight. They and ε are means over polarisations. The film is free-standing and has that mean ε, and the sunlight is AM1.5G. The sphere is far smaller than the wavelength, and a value for a range is a mean over photon energy.", "The lowest plasmon is taken as the first energy at which ε₁ rises through zero with an ε₂ under 2, or under 5 if that zero is sharp. The strongest peak of energy loss can lie far higher. Over 8 eV ε₁ often grazes zero, so the plasmon can be many eV wide, and another zero could have counted. Its energy hasn't been tested against measurement."], "structure": {"cell": {"a": 4.179, "c": 20.975}, "sites": [["Li", "6c", 0, 0, 0.1374], ["Mg", "3a", 0, 0, 0], ["Pt", "6c", 0, 0, 0.2661], ["Si", "6c", 0, 0, 0.4065]], "relaxed_in": "r²SCAN", "starting_structure": "a calculated one from the Alexandria database"}, "values": {"unscreened_plasma_energy_of_free_electrons_eV": 6.25, "least_unscreened_plasma_energy_over_polarisations_eV": 1.97, "polarisation_of_plasmon_and_onset": "across c", "lowest_plasmon_eV": 16.74, "interband_onset_eV": null, "reflectance_percent": {"450 nm": 52, "550 nm": 58, "633 nm": 65, "650 nm": 66}, "permittivity_at_633_nm": {"ε1": -6.6, "ε2": 13}, "interband_ε2": {"0.5 eV": 15, "0.75 eV": 20, "1 eV": 9.1, "1.25 eV": 12, "1.5 eV": 15, "2 eV": 12, "3 eV": 7.3, "5 eV": 7.7}, "plasmonic_quality_−ε1/ε2_at_633_nm": 0.51, "colour_CIELAB": {"L*": 81, "a*": 4, "b*": 7, "C*": 8}, "sunlight_absorbed_by_an_opaque_piece_percent": 38, "daylight_through_a_10_nm_film_percent": 38, "width_of_hyperbolic_range_eV": 0.44, "absorption_of_a_small_sphere_in_water_um2_per_um3": {"400 to 700 nm": 25, "700 to 1350 nm": 3.9}, "mean_interband_ε2_from_800_to_2500_nm": 14}, "ground_state": {"method": "r²SCAN", "program": "dft", "energy_above_hull_meV_per_atom": 11, "magnetic_order": "none"}, "notes_on_the_results": {"notes": ["The free electrons' plasma energy is 6.25 eV (7.5 across c and 2.0 along c). The plasmon is given for light polarised across c, where the crystal conducts best. That polarisation's ε₁ first rises through zero at 3.54 eV, but with an ε₂ of 5.2 that is too damped to count as a plasmon. The lowest zero that is sharp, or has little loss, is the plasmon at 16.74 eV.", "Up to 8 eV, the mean ε₂ of the transitions between bands has local peaks of 20 at 0.7 eV, 16 at 1.7 eV and 9.9 at 4.6 eV. For light polarised across c, the ε₂ of the transitions between bands is already over 1 at 0.3 eV, the lowest energy that is looked at, so no onset is given. A clear window, in which it stays under 1 just above the plasmon, is looked for only where the plasmon lies under 5 eV.", "At 633 nm, by axis, ε is −13 + 11i across c and 6.9 + 18i along c. Depending on the polarisation, it reflects 74% across c and 47% along c, a contrast of 27 points.", "Between 0.5 and 5 eV, a small sphere of it in water absorbs with its most prominent peak at 3.44 eV, where its cross-section for each volume is 50 μm² per μm³ and ε is −0.68 + 5.4i for the polarisation that absorbs most. The sphere's plasmon needs ε₁ near −3.5 and a small ε₂.", "From 0.94 eV to 1.38 eV the crystal is hyperbolic: ε₁ is negative for one polarisation and positive for another, and in both larger in size than ε₂. The loss matters least at 1.12 eV, where ε is −32 + 15i across c and 14 + 6.7i along c. Its lower end is set by the positive ε₁, and just beyond it ε is 8.8 + 9.3i along c. Its upper end is set by the negative ε₁, and just beyond it ε is −18 + 18i across c. The next widest such range is from 0.48 to 0.72 eV."]}, "run_times": {"this_property": ["r²SCAN single point with independent-particle optics (7 atoms, 784 k-points, 74 bands, k·p interpolation between the k-points): 68 s on 4 vCPUs (Intel Xeon)."]}}